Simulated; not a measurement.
{"formula": "Ge7Si9", "space_group": "P1", "property": "effective masses", "method": {"name": "r²SCAN without spin–orbit coupling or phonons, as the bare bands' conductivity masses, averaged over each edge's carriers at 300 K", "program": "The DFT code and BoltzTraP2 26.3.1", "known_error": "In our tests against HSE06 with spin–orbit coupling, r²SCAN's mean masses were 8% off for the electrons of 12 semiconductors and 13% off for the holes of nine, which were mostly too light."}, "notes": ["A carrier's mass is the harmonic mean over directions.", "The distance to the next band is the least at one k-point, among the states within 0.1 eV of the edge.", "Coordinates of k are in the reciprocal axes of the conventional cell."], "structure": {"cell": {"a": 6.778, "b": 10.355, "c": 10.355, "alpha": 98.25, "beta": 102.58, "gamma": 102.58}, "sites": [["Ge", "1a", 0, 0, 0], ["Ge", "1a", 0.001, 0.6252, 0.8746], ["Ge", "1a", 0.0016, 0.3761, 0.1308], ["Ge", "1a", 0.1276, 0.186, 0.196], ["Ge", "1a", 0.1288, 0.4345, 0.9384], ["Ge", "1a", 0.1283, 0.8117, 0.0702], ["Ge", "1a", 0.1336, 0.5676, 0.3219], ["Ge", "1a", 0.5026, 0.1238, 0.88], ["Ge", "1a", 0.51, 0.2495, 0.2564], ["Ge", "1a", 0.5113, 0.5021, 0.0062], ["Ge", "1a", 0.5116, 0.8758, 0.1322], ["Ge", "1a", 0.6315, 0.19, 0.689], ["Ge", "1a", 0.6331, 0.8154, 0.5682], ["Ge", "1a", 0.635, 0.4425, 0.4465], ["Si", "1a", 0.0038, 0.7543, 0.26], ["Si", "1a", 0.0054, 0.1255, 0.3854], ["Si", "1a", 0.0078, 0.2476, 0.7504], ["Si", "1a", 0.0113, 0.502, 0.5099], ["Si", "1a", 0.0109, 0.8763, 0.6291], ["Si", "1a", 0.1274, 0.062, 0.8124], ["Si", "1a", 0.1317, 0.9403, 0.444], ["Si", "1a", 0.132, 0.3141, 0.5678], ["Si", "1a", 0.1339, 0.6906, 0.6904], ["Si", "1a", 0.502, 0.3783, 0.6312], ["Si", "1a", 0.5024, 0.0011, 0.5021], ["Si", "1a", 0.5032, 0.7501, 0.7552], ["Si", "1a", 0.5092, 0.6283, 0.3797], ["Si", "1a", 0.6256, 0.5641, 0.8143], ["Si", "1a", 0.6259, 0.9345, 0.9397], ["Si", "1a", 0.6287, 0.3118, 0.0672], ["Si", "1a", 0.6354, 0.6885, 0.1965], ["Si", "1a", 0.6358, 0.0628, 0.3214]], "relaxed_in": "r²SCAN", "starting_structure": "a calculated one from the Open Quantum Materials Database"}, "values": {"electron_mass_mₑ": 0.28, "electron_masses_by_direction_mₑ": {"at 11° from [101]": 0.26, "at 21° from a": 0.28, "at 15° from the normal to the ac plane": 0.3}, "electron_density_of_states_mass_mₑ": 1.0, "effective_density_of_conduction_states_at_300_K_per_cm3": 2.6e+19, "conduction_bottom_at": "near k = (−0.17, 0.17, 0.18)", "distance_to_the_next_conduction_band_eV": 0.13, "hole_mass_mₑ": 0.28, "hole_masses_by_direction_mₑ": {"at 10° from [1−11]": 0.26, "at 25° from a": 0.28, "at 6° from [111]": 0.3}, "hole_density_of_states_mass_mₑ": 0.77, "effective_density_of_valence_states_at_300_K_per_cm3": 1.7e+19, "valence_top_at": "Γ", "distance_to_the_next_valence_band_eV": 0.0}, "ground_state": {"method": "r²SCAN", "program": "dft", "energy_above_hull_meV_per_atom": 8, "magnetic_order": "none"}, "notes_on_the_results": {"notes": ["The remaining notes are on the crystal's structure and ground state.", "At its size, the gap in r²SCAN is typically 20 to 40% too narrow, by our tests, and can be under half the real one."]}, "run_times": {"this_property": ["r²SCAN single point with band energies, 7 runs (32 atoms, 40 k-points): from 27 s (bands at 1 k-point) to 2.7 min (bands at 320 k-points) on 16 vCPUs (AMD EPYC), summing to 11 min.", "BoltzTraP2, band interpolation and Boltzmann transport (32 atoms, 9 bands, 651 irreducible k-points): 24 s on 4 vCPUs (Intel Xeon).", "Together these used 3.0 vCPU-hours."]}}